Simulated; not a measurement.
{"formula": "Mn2.5Zr2.5Si3", "space_group": "P6_3/mcm", "property": "random alloy", "of": {"alloy": "(Mn1-xZrx)5Si3", "x": 0.5}, "method": {"name": "r²SCAN on a special quasirandom cell of 64 atoms, at 0 K and without the entropy of mixing", "program": "The DFT code, and icet 4.0 for the arrangement", "known_error": "We have no test on such alloys, and in our tests on eight alloys of two metals, the mixing energy missed the measured or fitted one by 17 meV per atom on average, and by 48 in Cu–Au."}, "notes": ["In our tests on metals, r²SCAN made strong magnets' moments 14% too large on average, and gave moments to many that have no magnetic order, which can also shift a mixing energy.", "Mn is spread evenly over 2 kinds of site, though real atoms may prefer one."], "structure": {"cell": {"a": 7.546, "c": 5.391}, "sites": [[{"Mn": 0.5, "Zr": 0.5}, "4d", "1/3", "2/3", 0], [{"Mn": 0.5, "Zr": 0.5}, "6g", 0.2464, 0, 0.25], ["Si", "6g", 0.6041, 0, 0.25]], "relaxed_in": "r²SCAN", "starting_structure": "one between the relaxed Mn5Si3 and Zr5Si3, both begun in the structure of Mn5Si3, which is a measured one from the Crystallography Open Database"}, "values": {"mixing_energy_meV_per_atom": 124.4, "interaction_parameter_eV_per_shared_site": 0.796, "formation_energy_eV_per_atom": -0.499, "net_spin_moment_μB_per_atom": 1.0, "mean_sizes_of_spin_moments_in_atomic_spheres_μB": {"Mn": 3.4, "Zr": 0.1, "Si": 0.08}, "density_g_per_cm3": 5.62, "volume_Å3_per_atom": 16.61, "volume_above_vegards_law_percent": 5.6}, "ground_state": {"method": "r²SCAN", "program": "dft", "energy_above_hull_meV_per_atom": 249}, "notes_on_the_results": {"notes": ["Among measured and predicted phases the hull is of ZrMnSi (Pnma), ZrMn2Si2 (I4/mmm) and ZrSi (Cmcm), and lies 125 meV per atom below the end members in this structure, from which the mixing energy is taken.", "The mixing energy takes the end members on the cell's own k-points, and would be 124.7 meV per atom with them on their usual meshes. In our tests on small cells of metals, the k-points left errors of up to 4 meV per atom in the mixing energy.", "The cell's spins were started in the ferromagnetic order that was found for Mn5Si3. No other start was tried, so a lower state may exist, and a real alloy's spins may be disordered. The mixing energy is taken from each end member's own lowest state, which for Zr5Si3 has no moments.", "Of its spins, 1 of the 1 on Zr ended against the net moment, and none had turned over.", "The structure is the supercell's average, in Mn5Si3's symmetry, and the atoms lie up to 0.36 Å from its sites. A learned potential took the relaxation's first steps, and DFT finished it.", "The formation energy is relative to antiferromagnetic δ-Mn (lower in r²SCAN than its usual form), ω-Zr (lower in r²SCAN than its usual form) and diamond Si."]}, "run_times": {"this_property": ["r²SCAN single point, 3 runs (16 atoms, spin-polarised): from 8 s (80 k-points) to 36 s (288 k-points, light settings) on 4 vCPUs, summing to 55 s.", "r²SCAN single point, 14 runs (spin-polarised): from 6 s (16 atoms, 288 k-points, light settings) to 46 s (32 atoms, 245 k-points) on 16 vCPUs (AMD EPYC), summing to 3.3 min.", "r²SCAN relaxation, 3 runs (spin-polarised): from 11 s (16 atoms, 288 k-points, 6 steps) to 48 s (32 atoms, 96 k-points, 7 steps) on 16 vCPUs (AMD EPYC), summing to 74 s.", "r²SCAN single point, 2 runs (16 atoms, 288 k-points, spin-polarised, light settings): 46 s to 2.4 min each on 16 vCPUs (AMD EPYC).", "r²SCAN single point with band energies (16 atoms, 490 k-points, bands at 120 k-points, spin-polarised): 14 s on 16 vCPUs (AMD EPYC).", "The learned potential PET-MAD, first guess at the structure, which DFT may not use (16 atoms): 13 s on 4 vCPUs (AMD EPYC).", "r²SCAN single point, 9 runs (16 atoms): from 14 s (175 k-points, light settings) to 2.2 min (175 k-points, spin-polarised, light settings) on 4 vCPUs (Intel Xeon), summing to 6.2 min.", "r²SCAN single point, 7 runs: from 9 s (16 atoms, 441 k-points) to 6.4 min (64 atoms, 120 k-points, spin-polarised) on 16 vCPUs, summing to 12 min.", "r²SCAN relaxation, 2 runs: 8 s (16 atoms, 175 k-points, 5 steps) and 7.2 min (64 atoms, 48 k-points, spin-polarised, 7 steps) on 16 vCPUs (AMD EPYC).", "r²SCAN single point with band energies (16 atoms, 175 k-points, bands at 96 k-points): 31 s on 16 vCPUs (Intel Xeon).", "The learned potential PET-OMat, relaxations of the shaken end members, with the choice of their supercell (64 atoms): 36 s on 4 vCPUs (AMD EPYC).", "icet and the learned potential PET-OMat, search for a special quasirandom structure, and its relaxation to start DFT from (64 atoms): 1.8 min on 4 vCPUs (AMD EPYC).", "r²SCAN relaxation, unconverged (64 atoms, 48 k-points, spin-polarised, 6 steps): 10 min on 16 vCPUs (AMD EPYC).", "Together these used 11 vCPU-hours.", "Its runs, timed or not, include those on its pure end members."]}}